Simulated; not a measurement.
{"material": "amorphous Zr₀.₈Sc₀.₂O₁.₁₆N₀.₅ on GaN", "family": "amorphous insulators on GaN and silicon carbide", "design": {"channel": "GaN", "host": "Zr", "guest": "Sc", "share": 0.2, "nitrogen": 0.3}, "what": "one periodic stack of amorphous Zr₀.₈Sc₀.₂O₁.₁₆N₀.₅ and GaN(0001), with two interfaces", "formula": "Ga120Sc8Zr32H18N142O52", "method": "Quenched from the melt with the learned potential PET-MAD, and partly relaxed in r²SCAN with the channel's inner planes held. The barriers use this stack's line-up, HSE06 edges for the channel, and dielectric-dependent PBE0 edges for the vibrating glass. The channel is two mirrored halves, whose backs are capped with hydrogen and face each other across a gap.", "check_against_measurements": {"summary": "Barriers for holes were compared with 18 photoemission values from three groups, mostly of simple oxides on GaN. A change of insulator within one group's values was 0.63 eV off, against 1.03 eV for predicting no change, but among the metal oxides alone it was hardly better than predicting no change. Barriers for electrons failed the same check (1.6 eV off, no better than no change), and oxynitrides, the interface's own dipole and the other properties are unchecked.", "properties": {"barrier for holes": {"bar": "missed, with an error in a change of 0.63 eV, where 0.5 was allowed and predicting no change gives 1.03", "least_change_taken_as_resolved": "0.65 eV"}}, "failed": {"barrier for electrons": "an error in a change of 1.63 eV, against a bar of 0.50 and 1.60 for predicting no change"}}, "known_limit": "Against 12 measured cases on GaN and SiC, ten of this method's conduction edges were within about 0.8 eV, as often high as low. MgO's was about 3 eV too low, and that of an oxide of Al and Ti 1.5 eV too high. So a change in the barrier for electrons between insulators was no better than predicting none.", "caveats": ["By our own rule, a cell is partly crystallised if its cations' strongest Bragg peak is over half a perfect crystal's. Glassy ones have 0.15 to 0.4 of it, and some lie between.", "The hybrid's gaps of these glasses can miss those of real films by about 2 eV either way. Silica's is 9.9 eV against a measured 8.9 (Afanas'ev and Stesmans, 2000), and MgO's barriers on GaN are 2.3 eV for holes and 0.1 for electrons, against a measured 1.2 and 2.8 (Supardan and colleagues, 2019)."], "against_photoemission": "This very pair wasn't compared. In the check's ZrO₂ on GaN, the insulator's conduction edge over the channel's valence edge is 0.32 eV below one group's measured value, and the barrier for holes is 0.75 eV above one group's measured value. Nitrogen moves the valence edge, and this design may miss by another amount.", "quench_ps": 13.8, "partly_crystallised": false, "strongest_bragg_peak_of_the_cations": 0.357, "barriers_ev": {"electrons": 0.449, "holes": 0.252}, "r2scan_gap_at_one_k_point_ev": 2.383, "largest_force_left_ev_angstrom": 0.054, "structure_from_learned_potential": {"lattice_angstrom": [[9.567, 5.524, 0.0], [-9.567, 5.524, 0.0], [0.0, 0.0, 44.649]], "sites_fractional": [["Ga", 0.9933, 0.4969, 0.6284], ["Ga", 0.1624, 0.8319, 0.6286], ["Ga", 0.999, 0.9986, 0.6286], ["Ga", 0.1641, 0.3304, 0.6261], ["Ga", 0.3303, 0.6659, 0.628], ["Ga", 0.3296, 0.1644, 0.6295], ["Ga", 0.4967, 0.4986, 0.6281], ["Ga", 0.6621, 0.829, 0.631], ["Ga", 0.4966, 0.997, 0.6281], ["Ga", 0.6635, 0.3327, 0.6289], ["Ga", 0.8308, 0.6652, 0.628], ["Ga", 0.8283, 0.1671, 0.6252], ["N", 0.1626, 0.6652, 0.6145], ["N", 0.3296, 0.9978, 0.6146], ["N", 0.1653, 0.1646, 0.6136], ["N", 0.3318, 0.5005, 0.614], ["N", 0.4977, 0.8312, 0.6147], ["N", 0.4955, 0.3313, 0.6144], ["N", 0.6627, 0.6657, 0.6144], ["N", 0.8294, 0.9971, 0.6146], ["N", 0.6597, 0.1646, 0.6134], ["N", 0.8291, 0.4966, 0.6132], ["N", 0.9982, 0.8322, 0.6139], ["N", 0.9984, 0.3329, 0.6133], ["Ga", 0.1662, 0.6667, 0.5705], ["Ga", 0.3326, 0.9998, 0.5705], ["Ga", 0.1668, 0.166, 0.5701], ["Ga", 0.3338, 0.5005, 0.57], ["Ga", 0.5005, 0.8333, 0.5706], ["Ga", 0.4997, 0.333, 0.5706], ["Ga", 0.6662, 0.6668, 0.5706], ["Ga", 0.8329, 0.9987, 0.5707], ["Ga", 0.6653, 0.1666, 0.5698], ["Ga", 0.8328, 0.4994, 0.5701], ["Ga", 0.9999, 0.833, 0.5703], ["Ga", 0.0, 0.3338, 0.5696], ["N", 0.0, 0.5, 0.5559], ["N", 0.1667, 0.8333, 0.5559], ["N", 0.0, 0.0, 0.5559], ["N", 0.1667, 0.3333, 0.5559], ["N", 0.3333, 0.6667, 0.5559], ["N", 0.3333, 0.1667, 0.5559], ["N", 0.5, 0.5, 0.5559], ["N", 0.6667, 0.8333, 0.5559], ["N", 0.5, 0.0, 0.5559], ["N", 0.6667, 0.3333, 0.5559], ["N", 0.8333, 0.6667, 0.5559], ["N", 0.8333, 0.1667, 0.5559], ["Ga", 0.0, 0.5, 0.5121], ["Ga", 0.1667, 0.8333, 0.5121], ["Ga", 0.0, 0.0, 0.5121], ["Ga", 0.1667, 0.3333, 0.5121], ["Ga", 0.3333, 0.6667, 0.5121], ["Ga", 0.3333, 0.1667, 0.5121], ["Ga", 0.5, 0.5, 0.5121], ["Ga", 0.6667, 0.8333, 0.5121], ["Ga", 0.5, 0.0, 0.5121], ["Ga", 0.6667, 0.3333, 0.5121], ["Ga", 0.8333, 0.6667, 0.5121], ["Ga", 0.8333, 0.1667, 0.5121], ["N", 0.1667, 0.6667, 0.4977], ["N", 0.3333, 1.0, 0.4977], ["N", 0.1667, 0.1667, 0.4977], ["N", 0.3333, 0.5, 0.4977], ["N", 0.5, 0.8333, 0.4977], ["N", 0.5, 0.3333, 0.4977], ["N", 0.6667, 0.6667, 0.4977], ["N", 0.8333, 1.0, 0.4977], ["N", 0.6667, 0.1667, 0.4977], ["N", 0.8333, 0.5, 0.4977], ["N", 0.0, 0.8333, 0.4977], ["N", 1.0, 0.3333, 0.4977], ["Ga", 0.1667, 0.6667, 0.4539], ["Ga", 0.3333, 1.0, 0.4539], ["Ga", 0.1667, 0.1667, 0.4539], ["Ga", 0.3333, 0.5, 0.4539], ["Ga", 0.5, 0.8333, 0.4539], ["Ga", 0.5, 0.3333, 0.4539], ["Ga", 0.6667, 0.6667, 0.4539], ["Ga", 0.8333, 1.0, 0.4539], ["Ga", 0.6667, 0.1667, 0.4539], ["Ga", 0.8333, 0.5, 0.4539], ["Ga", 0.0, 0.8333, 0.4539], ["Ga", 1.0, 0.3333, 0.4539], ["N", 0.0, 0.5, 0.4396], ["N", 0.1667, 0.8333, 0.4396], ["N", 0.0, 0.0, 0.4396], ["N", 0.1667, 0.3333, 0.4396], ["N", 0.3333, 0.6667, 0.4396], ["N", 0.3333, 0.1667, 0.4396], ["N", 0.5, 0.5, 0.4396], ["N", 0.6667, 0.8333, 0.4396], ["N", 0.5, 0.0, 0.4396], ["N", 0.6667, 0.3333, 0.4396], ["N", 0.8333, 0.6667, 0.4396], ["N", 0.8333, 0.1667, 0.4396], ["Ga", 0.0, 0.5, 0.3957], ["Ga", 0.1667, 0.8333, 0.3957], ["Ga", 0.0, 0.0, 0.3957], ["Ga", 0.1667, 0.3333, 0.3957], ["Ga", 0.3333, 0.6667, 0.3957], ["Ga", 0.3333, 0.1667, 0.3957], ["Ga", 0.5, 0.5, 0.3957], ["Ga", 0.6667, 0.8333, 0.3957], ["Ga", 0.5, 0.0, 0.3957], ["Ga", 0.6667, 0.3333, 0.3957], ["Ga", 0.8333, 0.6667, 0.3957], ["Ga", 0.8333, 0.1667, 0.3957], ["N", 0.1667, 0.6667, 0.3814], ["N", 0.3333, 1.0, 0.3814], ["N", 0.1667, 0.1667, 0.3814], ["N", 0.3333, 0.5, 0.3814], ["N", 0.5, 0.8333, 0.3814], ["N", 0.5, 0.3333, 0.3814], ["N", 0.6667, 0.6667, 0.3814], ["N", 0.8333, 1.0, 0.3814], ["N", 0.6667, 0.1667, 0.3814], ["N", 0.8333, 0.5, 0.3814], ["N", 0.0, 0.8333, 0.3814], ["N", 1.0, 0.3333, 0.3814], ["H", 0.3333, 1.0, 0.3586], ["H", 0.1667, 0.1667, 0.3586], ["H", 0.3333, 0.5, 0.3586], ["H", 0.5, 0.8333, 0.3586], ["H", 0.6667, 0.6667, 0.3586], ["H", 0.6667, 0.1667, 0.3586], ["H", 0.8333, 0.5, 0.3586], ["H", 0.0, 0.8333, 0.3586], ["H", 1.0, 0.3333, 0.3586], ["Ga", 0.9956, 0.4963, 0.9999], ["Ga", 0.1617, 0.8291, 0.9977], ["Ga", 0.9962, 0.9958, 0.0005], ["Ga", 0.1632, 0.3295, 0.0006], ["Ga", 0.3273, 0.6614, 0.9993], ["Ga", 0.328, 0.1612, 0.0], ["Ga", 0.4933, 0.4947, 0.9993], ["Ga", 0.6623, 0.8301, 0.0007], ["Ga", 0.4934, 0.9944, 0.9998], ["Ga", 0.6611, 0.3294, 0.0005], ["Ga", 0.8304, 0.6646, 0.0006], ["Ga", 0.8279, 0.1643, 0.0019], ["N", 0.1629, 0.664, 0.0136], ["N", 0.3281, 0.9942, 0.0138], ["N", 0.1639, 0.1623, 0.0149], ["N", 0.3297, 0.4982, 0.0145], ["N", 0.4942, 0.8291, 0.0138], ["N", 0.4949, 0.329, 0.0143], ["N", 0.6625, 0.6627, 0.0141], ["N", 0.8282, 0.9966, 0.0148], ["N", 0.6592, 0.1619, 0.0142], ["N", 0.8282, 0.4963, 0.0141], ["N", 0.9974, 0.8293, 0.0144], ["N", 0.9955, 0.3312, 0.0148], ["Ga", 0.1665, 0.6668, 0.0576], ["Ga", 0.3325, 0.999, 0.0578], ["Ga", 0.1667, 0.1662, 0.0583], ["Ga", 0.333, 0.5001, 0.0581], ["Ga", 0.4991, 0.8326, 0.058], ["Ga", 0.4991, 0.3328, 0.058], ["Ga", 0.6662, 0.6659, 0.058], ["Ga", 0.8331, 0.9993, 0.0584], ["Ga", 0.6655, 0.1659, 0.0583], ["Ga", 0.8328, 0.4996, 0.0581], ["Ga", 0.0004, 0.8329, 0.058], ["Ga", 0.9999, 0.3336, 0.0584], ["N", 0.0, 0.5, 0.0725], ["N", 0.1667, 0.8333, 0.0725], ["N", 0.0, 0.0, 0.0725], ["N", 0.1667, 0.3333, 0.0725], ["N", 0.3333, 0.6667, 0.0725], ["N", 0.3333, 0.1667, 0.0725], ["N", 0.5, 0.5, 0.0725], ["N", 0.6667, 0.8333, 0.0725], ["N", 0.5, 0.0, 0.0725], ["N", 0.6667, 0.3333, 0.0725], ["N", 0.8333, 0.6667, 0.0725], ["N", 0.8333, 0.1667, 0.0725], ["Ga", 0.0, 0.5, 0.1163], ["Ga", 0.1667, 0.8333, 0.1163], ["Ga", 0.0, 0.0, 0.1163], ["Ga", 0.1667, 0.3333, 0.1163], ["Ga", 0.3333, 0.6667, 0.1163], ["Ga", 0.3333, 0.1667, 0.1163], ["Ga", 0.5, 0.5, 0.1163], ["Ga", 0.6667, 0.8333, 0.1163], ["Ga", 0.5, 0.0, 0.1163], ["Ga", 0.6667, 0.3333, 0.1163], ["Ga", 0.8333, 0.6667, 0.1163], ["Ga", 0.8333, 0.1667, 0.1163], ["N", 0.1667, 0.6667, 0.1307], ["N", 0.3333, 1.0, 0.1307], ["N", 0.1667, 0.1667, 0.1307], ["N", 0.3333, 0.5, 0.1307], ["N", 0.5, 0.8333, 0.1307], ["N", 0.5, 0.3333, 0.1307], ["N", 0.6667, 0.6667, 0.1307], ["N", 0.8333, 1.0, 0.1307], ["N", 0.6667, 0.1667, 0.1307], ["N", 0.8333, 0.5, 0.1307], ["N", 0.0, 0.8333, 0.1307], ["N", 1.0, 0.3333, 0.1307], ["Ga", 0.1667, 0.6667, 0.1745], ["Ga", 0.3333, 1.0, 0.1745], ["Ga", 0.1667, 0.1667, 0.1745], ["Ga", 0.3333, 0.5, 0.1745], ["Ga", 0.5, 0.8333, 0.1745], ["Ga", 0.5, 0.3333, 0.1745], ["Ga", 0.6667, 0.6667, 0.1745], ["Ga", 0.8333, 1.0, 0.1745], ["Ga", 0.6667, 0.1667, 0.1745], ["Ga", 0.8333, 0.5, 0.1745], ["Ga", 0.0, 0.8333, 0.1745], ["Ga", 1.0, 0.3333, 0.1745], ["N", 0.0, 0.5, 0.1888], ["N", 0.1667, 0.8333, 0.1888], ["N", 0.0, 0.0, 0.1888], ["N", 0.1667, 0.3333, 0.1888], ["N", 0.3333, 0.6667, 0.1888], ["N", 0.3333, 0.1667, 0.1888], ["N", 0.5, 0.5, 0.1888], ["N", 0.6667, 0.8333, 0.1888], ["N", 0.5, 0.0, 0.1888], ["N", 0.6667, 0.3333, 0.1888], ["N", 0.8333, 0.6667, 0.1888], ["N", 0.8333, 0.1667, 0.1888], ["Ga", 0.0, 0.5, 0.2327], ["Ga", 0.1667, 0.8333, 0.2327], ["Ga", 0.0, 0.0, 0.2327], ["Ga", 0.1667, 0.3333, 0.2327], ["Ga", 0.3333, 0.6667, 0.2327], ["Ga", 0.3333, 0.1667, 0.2327], ["Ga", 0.5, 0.5, 0.2327], ["Ga", 0.6667, 0.8333, 0.2327], ["Ga", 0.5, 0.0, 0.2327], ["Ga", 0.6667, 0.3333, 0.2327], ["Ga", 0.8333, 0.6667, 0.2327], ["Ga", 0.8333, 0.1667, 0.2327], ["N", 0.1667, 0.6667, 0.247], ["N", 0.3333, 1.0, 0.247], ["N", 0.1667, 0.1667, 0.247], ["N", 0.3333, 0.5, 0.247], ["N", 0.5, 0.8333, 0.247], ["N", 0.5, 0.3333, 0.247], ["N", 0.6667, 0.6667, 0.247], ["N", 0.8333, 1.0, 0.247], ["N", 0.6667, 0.1667, 0.247], ["N", 0.8333, 0.5, 0.247], ["N", 0.0, 0.8333, 0.247], ["N", 1.0, 0.3333, 0.247], ["H", 0.3333, 1.0, 0.2699], ["H", 0.1667, 0.1667, 0.2699], ["H", 0.3333, 0.5, 0.2699], ["H", 0.5, 0.8333, 0.2699], ["H", 0.6667, 0.6667, 0.2699], ["H", 0.6667, 0.1667, 0.2699], ["H", 0.8333, 0.5, 0.2699], ["H", 0.0, 0.8333, 0.2699], ["H", 1.0, 0.3333, 0.2699], ["O", 0.1705, 0.9955, 0.9042], ["Zr", 0.6477, 0.6487, 0.9336], ["Zr", 0.3058, 0.4668, 0.9308], ["O", 0.4851, 0.3091, 0.7244], ["Zr", 0.9977, 0.8495, 0.9323], ["O", 0.1423, 0.4814, 0.906], ["O", 0.6631, 0.3244, 0.9578], ["Zr", 0.2663, 0.4497, 0.8142], ["O", 0.6902, 0.6907, 0.7875], ["O", 0.53, 0.3151, 0.7847], ["O", 0.8304, 0.1741, 0.8607], ["O", 0.9449, 0.1351, 0.7763], ["Sc", 0.9909, 0.0389, 0.8097], ["O", 0.3197, 0.6589, 0.9559], ["Zr", 0.1916, 0.157, 0.8757], ["N", 0.819, 0.4977, 0.7223], ["O", 0.8197, 0.942, 0.8336], ["Zr", 0.3353, 0.7529, 0.8608], ["O", 0.3484, 0.1497, 0.9583], ["O", 0.3167, 0.6654, 0.6705], ["O", 0.3257, 0.8124, 0.9054], ["N", 0.1572, 0.3225, 0.9589], ["Zr", 0.7486, 0.0856, 0.7616], ["Zr", 0.7995, 0.9942, 0.8761], ["O", 0.9987, 0.814, 0.725], ["N", 0.0021, 0.1421, 0.8943], ["Zr", 0.8433, 0.0232, 0.6865], ["Zr", 0.6007, 0.7734, 0.8163], ["O", 0.8158, 0.1708, 0.6669], ["O", 0.6362, 0.9387, 0.7891], ["O", 0.4886, 0.4862, 0.6715], ["Zr", 0.9889, 0.1608, 0.9408], ["O", 0.9254, 0.4158, 0.8425], ["O", 0.6647, 0.99, 0.9089], ["O", 0.388, 0.2391, 0.8536], ["N", 0.8301, 0.6472, 0.6695], ["Zr", 0.9846, 0.6514, 0.6965], ["O", 0.6724, 0.6432, 0.7283], ["O", 0.9675, 0.7006, 0.8396], ["O", 0.808, 0.2916, 0.7788], ["O", 0.4342, 0.7844, 0.7326], ["Sc", 0.8258, 0.4869, 0.9328], ["N", 0.4901, 0.6495, 0.9063], ["O", 0.5356, 0.8326, 0.8533], ["O", 0.6834, 0.6819, 0.8512], ["N", 0.461, 0.5042, 0.8273], ["O", 0.2768, 0.4525, 0.7255], ["Zr", 0.6704, 0.5074, 0.6926], ["Sc", 0.1412, 0.648, 0.9317], ["N", 0.9909, 0.4874, 0.6711], ["Zr", 0.3231, 0.3254, 0.6951], ["N", 0.2897, 0.8845, 0.8405], ["Zr", 0.8254, 0.6492, 0.8716], ["Zr", 0.1059, 0.2869, 0.751], ["O", 0.6596, 0.1797, 0.7282], ["N", 0.6593, 0.4991, 0.9063], ["O", 0.9736, 0.6534, 0.9073], ["Zr", 0.6026, 0.7746, 0.7157], ["Zr", 0.4958, 0.1547, 0.6944], ["O", 0.6348, 0.8071, 0.9591], ["Zr", 0.6301, 0.5, 0.8092], ["Sc", 0.9577, 0.4725, 0.7984], ["N", 0.1877, 0.1654, 0.7282], ["Zr", 0.1131, 0.836, 0.8137], ["N", 0.9832, 0.9892, 0.9584], ["Zr", 0.2521, 0.6511, 0.7632], ["Sc", 0.826, 0.3218, 0.6949], ["O", 0.3291, 0.9952, 0.7212], ["Zr", 0.1412, 0.994, 0.6992], ["Zr", 0.7246, 0.2909, 0.8615], ["O", 0.5867, 0.1406, 0.8361], ["O", 0.8138, 0.5394, 0.7826], ["Zr", 0.3964, 0.0928, 0.8287], ["N", 0.0057, 0.0051, 0.671], ["N", 0.6531, 0.3212, 0.6716], ["O", 0.5051, 0.1572, 0.9091], ["O", 0.9889, 0.5122, 0.9586], ["N", 0.335, 0.3341, 0.9019], ["N", 0.4864, 0.4848, 0.9569], ["Zr", 0.3387, 0.1898, 0.7604], ["O", 0.1865, 0.3468, 0.668], ["O", 0.4741, 0.9849, 0.6706], ["Zr", 0.8455, 0.7095, 0.7569], ["O", 0.4931, 0.9854, 0.9563], ["O", 0.1343, 0.2778, 0.8429], ["N", 0.3233, 0.159, 0.6728], ["O", 0.9776, 0.8735, 0.7863], ["Zr", 0.0367, 0.3524, 0.8703], ["Zr", 0.3268, 0.8229, 0.6993], ["N", 0.7637, 0.9581, 0.729], ["N", 0.1622, 0.8321, 0.9545], ["O", 0.984, 0.3004, 0.718], ["O", 0.8059, 0.3249, 0.905], ["O", 0.8225, 0.1647, 0.9599], ["N", 0.6653, 0.8402, 0.6738], ["O", 0.2107, 0.546, 0.8477], ["O", 0.8291, 0.6674, 0.9575], ["O", 0.1613, 0.83, 0.6725], ["O", 0.8329, 0.8095, 0.9016], ["Sc", 0.4913, 0.3195, 0.9331], ["O", 0.3904, 0.6708, 0.7971], ["Zr", 0.4981, 0.8145, 0.9293], ["Zr", 0.3277, 0.996, 0.93], ["Zr", 0.1548, 0.4907, 0.6932], ["N", 0.1292, 0.4525, 0.7795], ["O", 0.1158, 0.6881, 0.7861], ["O", 0.2979, 0.0313, 0.7877], ["Zr", 0.5029, 0.4645, 0.8715], ["Sc", 0.6696, 0.1586, 0.9327], ["N", 0.6843, 0.4469, 0.8484], ["Sc", 0.6948, 0.3508, 0.7548], ["N", 0.1609, 0.6507, 0.7206], ["O", 0.2474, 0.2785, 0.7845], ["O", 0.1324, 0.023, 0.8365]]}, "structure_after_r2scan": {"lattice_angstrom": [[9.567, 5.524, 0.0], [-9.567, 5.524, 0.0], [0.0, 0.0, 44.649]], "sites_fractional": [["Ga", 0.9981, 0.4998, 0.6287], ["Ga", 0.167, 0.8349, 0.6288], ["Ga", 0.0045, 0.0014, 0.629], ["Ga", 0.1686, 0.3335, 0.6263], ["Ga", 0.3345, 0.6689, 0.6279], ["Ga", 0.334, 0.1678, 0.6299], ["Ga", 0.5011, 0.5017, 0.6281], ["Ga", 0.6669, 0.8331, 0.6318], ["Ga", 0.5008, 0.0003, 0.628], ["Ga", 0.6677, 0.3352, 0.6291], ["Ga", 0.8354, 0.6673, 0.6284], ["Ga", 0.8326, 0.1704, 0.6253], ["N", 0.1669, 0.6684, 0.6144], ["N", 0.3335, 0.0007, 0.6146], ["N", 0.1696, 0.1679, 0.6136], ["N", 0.336, 0.5035, 0.6139], ["N", 0.5024, 0.8345, 0.6148], ["N", 0.4999, 0.3345, 0.6143], ["N", 0.6672, 0.6691, 0.6148], ["N", 0.8339, 0.0002, 0.6149], ["N", 0.6639, 0.1672, 0.6134], ["N", 0.8334, 0.4991, 0.6133], ["N", 0.0024, 0.8347, 0.614], ["N", 0.0028, 0.3357, 0.6133], ["Ga", 0.1663, 0.667, 0.5706], ["Ga", 0.333, 0.0002, 0.5707], ["Ga", 0.1672, 0.1663, 0.5702], ["Ga", 0.3343, 0.5008, 0.5701], ["Ga", 0.5011, 0.8337, 0.5708], ["Ga", 0.4999, 0.3332, 0.5707], ["Ga", 0.6669, 0.6675, 0.5709], ["Ga", 0.8332, 0.999, 0.5709], ["Ga", 0.6656, 0.1671, 0.57], ["Ga", 0.8331, 0.4997, 0.5703], ["Ga", 0.0004, 0.8334, 0.5704], ["Ga", 0.0007, 0.3343, 0.5698], ["N", 0.0, 0.5, 0.5559], ["N", 0.1667, 0.8333, 0.5559], ["N", 0.0, 0.0, 0.5559], ["N", 0.1667, 0.3333, 0.5559], ["N", 0.3333, 0.6667, 0.5559], ["N", 0.3333, 0.1667, 0.5559], ["N", 0.5, 0.5, 0.5559], ["N", 0.6667, 0.8333, 0.5559], ["N", 0.5, 0.0, 0.5559], ["N", 0.6667, 0.3333, 0.5559], ["N", 0.8333, 0.6667, 0.5559], ["N", 0.8333, 0.1667, 0.5559], ["Ga", 0.0, 0.5, 0.5121], ["Ga", 0.1667, 0.8333, 0.5121], ["Ga", 0.0, 0.0, 0.5121], ["Ga", 0.1667, 0.3333, 0.5121], ["Ga", 0.3333, 0.6667, 0.5121], ["Ga", 0.3333, 0.1667, 0.5121], ["Ga", 0.5, 0.5, 0.5121], ["Ga", 0.6667, 0.8333, 0.5121], ["Ga", 0.5, 0.0, 0.5121], ["Ga", 0.6667, 0.3333, 0.5121], ["Ga", 0.8333, 0.6667, 0.5121], ["Ga", 0.8333, 0.1667, 0.5121], ["N", 0.1667, 0.6667, 0.4977], ["N", 0.3333, 1.0, 0.4977], ["N", 0.1667, 0.1667, 0.4977], ["N", 0.3333, 0.5, 0.4977], ["N", 0.5, 0.8333, 0.4977], ["N", 0.5, 0.3333, 0.4977], ["N", 0.6667, 0.6667, 0.4977], ["N", 0.8333, 1.0, 0.4977], ["N", 0.6667, 0.1667, 0.4977], ["N", 0.8333, 0.5, 0.4977], ["N", 0.0, 0.8333, 0.4977], ["N", 1.0, 0.3333, 0.4977], ["Ga", 0.1667, 0.6667, 0.4539], ["Ga", 0.3333, 1.0, 0.4539], ["Ga", 0.1667, 0.1667, 0.4539], ["Ga", 0.3333, 0.5, 0.4539], ["Ga", 0.5, 0.8333, 0.4539], ["Ga", 0.5, 0.3333, 0.4539], ["Ga", 0.6667, 0.6667, 0.4539], ["Ga", 0.8333, 1.0, 0.4539], ["Ga", 0.6667, 0.1667, 0.4539], ["Ga", 0.8333, 0.5, 0.4539], ["Ga", 0.0, 0.8333, 0.4539], ["Ga", 1.0, 0.3333, 0.4539], ["N", 0.0, 0.5, 0.4396], ["N", 0.1667, 0.8333, 0.4396], ["N", 0.0, 0.0, 0.4396], ["N", 0.1667, 0.3333, 0.4396], ["N", 0.3333, 0.6667, 0.4396], ["N", 0.3333, 0.1667, 0.4396], ["N", 0.5, 0.5, 0.4396], ["N", 0.6667, 0.8333, 0.4396], ["N", 0.5, 0.0, 0.4396], ["N", 0.6667, 0.3333, 0.4396], ["N", 0.8333, 0.6667, 0.4396], ["N", 0.8333, 0.1667, 0.4396], ["Ga", 0.0, 0.5, 0.3957], ["Ga", 0.1667, 0.8333, 0.3957], ["Ga", 0.0, 0.0, 0.3957], ["Ga", 0.1667, 0.3333, 0.3957], ["Ga", 0.3333, 0.6667, 0.3957], ["Ga", 0.3333, 0.1667, 0.3957], ["Ga", 0.5, 0.5, 0.3957], ["Ga", 0.6667, 0.8333, 0.3957], ["Ga", 0.5, 0.0, 0.3957], ["Ga", 0.6667, 0.3333, 0.3957], ["Ga", 0.8333, 0.6667, 0.3957], ["Ga", 0.8333, 0.1667, 0.3957], ["N", 0.1667, 0.6667, 0.3814], ["N", 0.3333, 1.0, 0.3814], ["N", 0.1667, 0.1667, 0.3814], ["N", 0.3333, 0.5, 0.3814], ["N", 0.5, 0.8333, 0.3814], ["N", 0.5, 0.3333, 0.3814], ["N", 0.6667, 0.6667, 0.3814], ["N", 0.8333, 1.0, 0.3814], ["N", 0.6667, 0.1667, 0.3814], ["N", 0.8333, 0.5, 0.3814], ["N", 0.0, 0.8333, 0.3814], ["N", 1.0, 0.3333, 0.3814], ["H", 0.3333, 1.0, 0.3586], ["H", 0.1667, 0.1667, 0.3586], ["H", 0.3333, 0.5, 0.3586], ["H", 0.5, 0.8333, 0.3586], ["H", 0.6667, 0.6667, 0.3586], ["H", 0.6667, 0.1667, 0.3586], ["H", 0.8333, 0.5, 0.3586], ["H", 0.0, 0.8333, 0.3586], ["H", 1.0, 0.3333, 0.3586], ["Ga", 0.9994, 0.499, 0.9999], ["Ga", 0.1657, 0.832, 0.9975], ["Ga", 0.9998, 0.9989, 0.0004], ["Ga", 0.1672, 0.3322, 0.0005], ["Ga", 0.3309, 0.664, 0.9993], ["Ga", 0.332, 0.1638, 1.0], ["Ga", 0.4974, 0.4974, 0.9992], ["Ga", 0.6659, 0.8325, 0.0009], ["Ga", 0.4975, 0.9971, 0.9997], ["Ga", 0.6649, 0.3322, 0.0004], ["Ga", 0.8342, 0.6675, 0.0006], ["Ga", 0.8317, 0.1667, 0.0018], ["N", 0.1664, 0.6665, 0.0137], ["N", 0.332, 0.9968, 0.0139], ["N", 0.1677, 0.1649, 0.0149], ["N", 0.3334, 0.501, 0.0145], ["N", 0.4975, 0.8314, 0.0139], ["N", 0.4987, 0.3314, 0.0143], ["N", 0.6663, 0.6653, 0.0142], ["N", 0.8314, 0.999, 0.0149], ["N", 0.663, 0.1645, 0.0141], ["N", 0.8318, 0.499, 0.0141], ["N", 0.0009, 0.832, 0.0144], ["N", 0.999, 0.3336, 0.0149], ["Ga", 0.1669, 0.6672, 0.0575], ["Ga", 0.3327, 0.9993, 0.0577], ["Ga", 0.1671, 0.1665, 0.0582], ["Ga", 0.3335, 0.5004, 0.058], ["Ga", 0.4992, 0.8329, 0.0579], ["Ga", 0.4996, 0.3331, 0.0579], ["Ga", 0.6665, 0.6661, 0.058], ["Ga", 0.8333, 0.9997, 0.0584], ["Ga", 0.6657, 0.1662, 0.0582], ["Ga", 0.8333, 0.5, 0.058], ["Ga", 0.0007, 0.8333, 0.0579], ["Ga", 0.0004, 0.334, 0.0583], ["N", 0.0, 0.5, 0.0725], ["N", 0.1667, 0.8333, 0.0725], ["N", 0.0, 0.0, 0.0725], ["N", 0.1667, 0.3333, 0.0725], ["N", 0.3333, 0.6667, 0.0725], ["N", 0.3333, 0.1667, 0.0725], ["N", 0.5, 0.5, 0.0725], ["N", 0.6667, 0.8333, 0.0725], ["N", 0.5, 0.0, 0.0725], ["N", 0.6667, 0.3333, 0.0725], ["N", 0.8333, 0.6667, 0.0725], ["N", 0.8333, 0.1667, 0.0725], ["Ga", 0.0, 0.5, 0.1163], ["Ga", 0.1667, 0.8333, 0.1163], ["Ga", 0.0, 0.0, 0.1163], ["Ga", 0.1667, 0.3333, 0.1163], ["Ga", 0.3333, 0.6667, 0.1163], ["Ga", 0.3333, 0.1667, 0.1163], ["Ga", 0.5, 0.5, 0.1163], ["Ga", 0.6667, 0.8333, 0.1163], ["Ga", 0.5, 0.0, 0.1163], ["Ga", 0.6667, 0.3333, 0.1163], ["Ga", 0.8333, 0.6667, 0.1163], ["Ga", 0.8333, 0.1667, 0.1163], ["N", 0.1667, 0.6667, 0.1307], ["N", 0.3333, 1.0, 0.1307], ["N", 0.1667, 0.1667, 0.1307], ["N", 0.3333, 0.5, 0.1307], ["N", 0.5, 0.8333, 0.1307], ["N", 0.5, 0.3333, 0.1307], ["N", 0.6667, 0.6667, 0.1307], ["N", 0.8333, 1.0, 0.1307], ["N", 0.6667, 0.1667, 0.1307], ["N", 0.8333, 0.5, 0.1307], ["N", 0.0, 0.8333, 0.1307], ["N", 1.0, 0.3333, 0.1307], ["Ga", 0.1667, 0.6667, 0.1745], ["Ga", 0.3333, 1.0, 0.1745], ["Ga", 0.1667, 0.1667, 0.1745], ["Ga", 0.3333, 0.5, 0.1745], ["Ga", 0.5, 0.8333, 0.1745], ["Ga", 0.5, 0.3333, 0.1745], ["Ga", 0.6667, 0.6667, 0.1745], ["Ga", 0.8333, 1.0, 0.1745], ["Ga", 0.6667, 0.1667, 0.1745], ["Ga", 0.8333, 0.5, 0.1745], ["Ga", 0.0, 0.8333, 0.1745], ["Ga", 1.0, 0.3333, 0.1745], ["N", 0.0, 0.5, 0.1888], ["N", 0.1667, 0.8333, 0.1888], ["N", 0.0, 0.0, 0.1888], ["N", 0.1667, 0.3333, 0.1888], ["N", 0.3333, 0.6667, 0.1888], ["N", 0.3333, 0.1667, 0.1888], ["N", 0.5, 0.5, 0.1888], ["N", 0.6667, 0.8333, 0.1888], ["N", 0.5, 0.0, 0.1888], ["N", 0.6667, 0.3333, 0.1888], ["N", 0.8333, 0.6667, 0.1888], ["N", 0.8333, 0.1667, 0.1888], ["Ga", 0.0, 0.5, 0.2327], ["Ga", 0.1667, 0.8333, 0.2327], ["Ga", 0.0, 0.0, 0.2327], ["Ga", 0.1667, 0.3333, 0.2327], ["Ga", 0.3333, 0.6667, 0.2327], ["Ga", 0.3333, 0.1667, 0.2327], ["Ga", 0.5, 0.5, 0.2327], ["Ga", 0.6667, 0.8333, 0.2327], ["Ga", 0.5, 0.0, 0.2327], ["Ga", 0.6667, 0.3333, 0.2327], ["Ga", 0.8333, 0.6667, 0.2327], ["Ga", 0.8333, 0.1667, 0.2327], ["N", 0.1667, 0.6667, 0.247], ["N", 0.3333, 1.0, 0.247], ["N", 0.1667, 0.1667, 0.247], ["N", 0.3333, 0.5, 0.247], ["N", 0.5, 0.8333, 0.247], ["N", 0.5, 0.3333, 0.247], ["N", 0.6667, 0.6667, 0.247], ["N", 0.8333, 1.0, 0.247], ["N", 0.6667, 0.1667, 0.247], ["N", 0.8333, 0.5, 0.247], ["N", 0.0, 0.8333, 0.247], ["N", 1.0, 0.3333, 0.247], ["H", 0.3333, 1.0, 0.2699], ["H", 0.1667, 0.1667, 0.2699], ["H", 0.3333, 0.5, 0.2699], ["H", 0.5, 0.8333, 0.2699], ["H", 0.6667, 0.6667, 0.2699], ["H", 0.6667, 0.1667, 0.2699], ["H", 0.8333, 0.5, 0.2699], ["H", 0.0, 0.8333, 0.2699], ["H", 1.0, 0.3333, 0.2699], ["O", 0.1791, 0.0016, 0.9046], ["Zr", 0.656, 0.655, 0.9338], ["Zr", 0.3137, 0.4717, 0.931], ["O", 0.4967, 0.3189, 0.7243], ["Zr", 0.0064, 0.8572, 0.9323], ["O", 0.1507, 0.4872, 0.9063], ["O", 0.6705, 0.33, 0.958], ["Zr", 0.28, 0.464, 0.8144], ["O", 0.7021, 0.7004, 0.7878], ["O", 0.542, 0.3219, 0.7851], ["O", 0.8417, 0.1805, 0.8613], ["O", 0.9587, 0.1468, 0.7767], ["Sc", 0.0002, 0.0474, 0.8099], ["O", 0.326, 0.6634, 0.9563], ["Zr", 0.2008, 0.1636, 0.876], ["N", 0.8298, 0.5053, 0.7221], ["O", 0.8289, 0.9513, 0.8336], ["Zr", 0.3478, 0.7639, 0.8608], ["O", 0.356, 0.155, 0.9587], ["O", 0.3255, 0.6717, 0.6701], ["O", 0.3349, 0.8199, 0.9056], ["N", 0.1638, 0.328, 0.959], ["Zr", 0.762, 0.097, 0.7624], ["Zr", 0.8061, 0.9969, 0.8763], ["O", 0.0107, 0.8217, 0.7255], ["N", 0.0128, 0.1506, 0.8944], ["Zr", 0.8553, 0.0321, 0.6868], ["Zr", 0.6132, 0.7817, 0.8169], ["O", 0.8259, 0.1778, 0.6668], ["O", 0.6495, 0.9465, 0.7889], ["O", 0.4995, 0.4921, 0.6711], ["Zr", 0.9964, 0.1671, 0.9407], ["O", 0.9375, 0.4215, 0.8422], ["O", 0.6733, 0.996, 0.9092], ["O", 0.3992, 0.2491, 0.8541], ["N", 0.8405, 0.654, 0.6698], ["Zr", 0.9951, 0.659, 0.6968], ["O", 0.6865, 0.6536, 0.7286], ["O", 0.9801, 0.7059, 0.8399], ["O", 0.8227, 0.3033, 0.7789], ["O", 0.4467, 0.7959, 0.7325], ["Sc", 0.8324, 0.4923, 0.9329], ["N", 0.4986, 0.6557, 0.9067], ["O", 0.5489, 0.8437, 0.8541], ["O", 0.6988, 0.6953, 0.8518], ["N", 0.4763, 0.5185, 0.8278], ["O", 0.2881, 0.4597, 0.725], ["Zr", 0.6804, 0.5157, 0.693], ["Sc", 0.1477, 0.6522, 0.9316], ["N", 0.0009, 0.494, 0.6712], ["Zr", 0.3336, 0.3332, 0.6951], ["N", 0.3042, 0.8977, 0.8405], ["Zr", 0.836, 0.6571, 0.8715], ["Zr", 0.1188, 0.2983, 0.7511], ["O", 0.6713, 0.1897, 0.7284], ["N", 0.6678, 0.506, 0.9065], ["O", 0.9817, 0.6603, 0.9077], ["Zr", 0.6166, 0.7861, 0.7172], ["Zr", 0.5066, 0.1623, 0.6949], ["O", 0.6419, 0.8122, 0.9594], ["Zr", 0.6418, 0.5081, 0.8094], ["Sc", 0.9705, 0.4849, 0.7986], ["N", 0.1984, 0.1742, 0.7284], ["Zr", 0.1247, 0.8471, 0.8147], ["N", 0.9905, 0.9962, 0.9585], ["Zr", 0.2647, 0.6656, 0.7637], ["Sc", 0.8368, 0.3292, 0.695], ["O", 0.3396, 0.0012, 0.7208], ["Zr", 0.1518, 0.0018, 0.6998], ["Zr", 0.7391, 0.2987, 0.8609], ["O", 0.5991, 0.1507, 0.8354], ["O", 0.8249, 0.5482, 0.7826], ["Zr", 0.4102, 0.1064, 0.8285], ["N", 0.0154, 0.0095, 0.6712], ["N", 0.6622, 0.3278, 0.6718], ["O", 0.5115, 0.162, 0.9097], ["O", 0.9956, 0.5173, 0.9587], ["N", 0.3459, 0.3417, 0.9023], ["N", 0.4939, 0.4903, 0.9571], ["Zr", 0.3498, 0.2016, 0.7609], ["O", 0.1969, 0.3543, 0.6678], ["O", 0.4839, 0.9945, 0.6703], ["Zr", 0.8585, 0.7205, 0.7576], ["O", 0.5008, 0.9911, 0.9567], ["O", 0.1492, 0.2898, 0.8432], ["N", 0.3325, 0.1654, 0.6731], ["O", 0.9891, 0.8839, 0.7869], ["Zr", 0.0481, 0.3591, 0.8703], ["Zr", 0.3386, 0.8307, 0.699], ["N", 0.7795, 0.9698, 0.7293], ["N", 0.1691, 0.837, 0.9546], ["O", 0.9953, 0.3085, 0.7182], ["O", 0.8115, 0.3307, 0.9052], ["O", 0.8298, 0.1702, 0.96], ["N", 0.6761, 0.8496, 0.6746], ["O", 0.2224, 0.5573, 0.848], ["O", 0.8364, 0.6739, 0.9579], ["O", 0.1706, 0.8369, 0.6723], ["O", 0.8432, 0.8194, 0.9019], ["Sc", 0.498, 0.3241, 0.9335], ["O", 0.4032, 0.6833, 0.7978], ["Zr", 0.5059, 0.8201, 0.9296], ["Zr", 0.3358, 0.0007, 0.9301], ["Zr", 0.1659, 0.499, 0.6934], ["N", 0.1426, 0.4661, 0.7797], ["O", 0.127, 0.7013, 0.7861], ["O", 0.3063, 0.0425, 0.7881], ["Zr", 0.5121, 0.4712, 0.8719], ["Sc", 0.6773, 0.1639, 0.9325], ["N", 0.6978, 0.4572, 0.8487], ["Sc", 0.7068, 0.3599, 0.755], ["N", 0.1734, 0.6591, 0.7204], ["O", 0.2639, 0.2954, 0.7844], ["O", 0.1411, 0.0322, 0.8373]]}, "definitions": "The barrier for holes is the channel's valence edge less the insulator's, and that for electrons is the insulator's conduction edge less the channel's. By our own rule, the glass's valence edge passes over one filled level for every 20 anions, which in oxides usually puts it 0.2 to 0.7 eV under the highest, and with nitrogen can put it further. Its conduction edge passes over up to as many empty levels that are spread over fewer than ten atoms.", "run_times": ["r²SCAN and HSE06 on the channel's crystal (4 atoms): 11 s on 16 vCPUs (Intel Xeon).", "melt, quench and vibrations of the glass with PET-MAD, 6 runs (106 atoms): 1,430 to 2,281 s each on 4 vCPUs (AMD EPYC, Intel Xeon).", "r²SCAN relaxation of the glass in the DFT code, 6 runs (106 atoms): 239 to 864 s each on 16 vCPUs (Intel Xeon).", "levels of the glass in the DFT code, once with HSE06 and twice with dielectric-dependent PBE0, 6 runs (106 atoms): 340 to 555 s each on 16 vCPUs (Intel Xeon).", "melt and quench of the insulator on the channel with PET-MAD, 10 runs (282 atoms): 1,358 to 2,262 s each on 16 vCPUs (AMD EPYC).", "r²SCAN relaxation of the stack in the DFT code, 10 runs (372 atoms): 387 to 664 s each on 16 vCPUs (Intel Xeon)."]}